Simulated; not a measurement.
{"formula": "Ba6Bi2SbAs", "space_group": "P2_1/c", "property": "band gap under pressure", "method": {"name": "r²SCAN+rVV10, from cells of slightly less and more volume with the shape and atoms relaxed, at 0 K", "program": "dft", "known_error": "In our tests of r²SCAN on nine mostly stiff crystals without moments, the gap's dE/d ln V was on average 1.0 eV from the measured one and its dE/dP 7 meV per GPa, though a soft crystal's error per GPa can be many times that."}, "notes": ["The slopes leave out spin–orbit coupling, which can change them.", "The remaining notes are on the crystal's structure and ground state.", "Without spin–orbit coupling, the gap in r²SCAN+rVV10 of a compound of Pb, Bi or Po can be far wider than the real one, as it is in PbTe and Bi₂Te₃.", "With spin–orbit coupling a gap in r²SCAN+rVV10 is usually too narrow, so it needn't be nearer the real one than the gap without."], "caution": "Some of these results are doubtful; see the notes after them.", "structure": {"cell": {"a": 8.48, "b": 9.148, "c": 14.705, "beta": 125.13}, "sites": [["Ba", "4e", 0.1251, 0.1823, 0.4336], ["Ba", "4e", 0.2535, 0.6948, 0.4304], ["Ba", "4e", 0.3985, 0.0697, 0.257], ["Bi", "4e", 0.2215, 0.0807, 0.7494], ["Sb", "2a", 0, 0, 0], ["As", "2d", 0.5, 0, 0.5]], "relaxed_in": "r²SCAN+rVV10", "starting_structure": "a calculated one from the Alexandria database"}, "values": {"gap_slope_with_pressure_meV_per_GPa": 19.4, "gap_slope_with_log_volume_eV": -0.46, "least_direct_gap_slope_with_log_volume_eV": -0.46, "hydrostatic_bulk_modulus_GPa": 23.9}, "ground_state": {"method": "r²SCAN+rVV10", "program": "dft", "energy_above_hull_meV_per_atom": 56, "band_gap_eV": 0.94, "band_gap_with_spin_orbit_eV": 0.75, "magnetic_order": "none"}, "notes_on_the_results": {"notes": ["With 2% less and more volume (steps of 0.02 in ln V), and the shape and atoms relaxed, the pressure changes by +0.49 and −0.46 GPa, which is a bulk modulus of 23.9 GPa. Each 1% of volume changes a by 0.33%, b by 0.14% and c by 0.48%, and the angles too.", "The r²SCAN+rVV10 gap changes by +6 meV when squeezed and by −12 meV when stretched, so dE/d ln V is −0.46 eV and dE/dP is 19.4 meV per GPa. The two sides differ, so that slope is rough.", "The gap stays direct, so the least direct gap has nearly the same slope.", "A slope of under 1 eV in the volume is within the method's error, so even its sign is unsure."]}, "run_times": {"this_property": ["r²SCAN+rVV10 relaxation in a fixed cell, 7 runs (20 atoms, 48 k-points): from 29 s (1 step) to 84 s (3 steps) on 16 vCPUs (Intel Xeon), summing to 6.8 min.", "r²SCAN+rVV10 single point with band energies, 3 runs (20 atoms): from 24 s (36 k-points, bands at 21 k-points) to 42 s (24 k-points, bands at 34 k-points) on 16 vCPUs (Intel Xeon), summing to 96 s.", "Together these used 2.2 vCPU-hours."]}}